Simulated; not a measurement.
{"conductor": "Al (fcc)", "boundary": "Σ43 (761)[-111] symmetric tilt boundary", "disorientation_deg": 15.2, "series": ["The resistance of grain boundaries in Al (fcc): symmetric tilt about [-111]", "The resistance of the Σ43 (761)[-111] symmetric tilt boundary in cubic conductors"], "method": "Landauer transmission at zero bias between two semi-infinite perfect crystals, from plane-wave PAW DFT in our DFT code, in r²SCAN, PBEsol and LAK (the meta-GGA of Lebeda, Aschebrock and Kümmel), all on one structure. The junction's potential comes from a slab of 261 atoms, with about 15 Å or more of each crystal, k-points that span 38 Å or more, a Gaussian smearing of 0.1 eV and no search for lower electronic states. Each crystal's potential comes from a bulk run of its own. The plane waves fade out smoothly around 300 eV in r²SCAN, 300 eV in PBEsol and 570 eV in LAK. The conductance per area, G, is averaged over the electrons' energies at 300 K, with the atoms at rest, and is summed over 719 inequivalent k-points in r²SCAN, which the program refined. With G₁ and G₂ the perfect crystals' ballistic conductances, the specific resistance is 1/G − (1/G₁ + 1/G₂)/2, a formula that takes the arriving electrons' directions to be randomised. 1 fΩ m² is 10⁻¹⁵ Ω m². In r²SCAN, PBEsol and LAK we left out the program's second self-consistent run, at 300 K and on refined k-points.", "structure_found_by": "The clean boundary is flat, ordered and at 0 K. 1,853 trials on interatomic potentials, ranked by the learned potential PET-MAD, proposed its forms. r²SCAN relaxed the best in a periodic bicrystal, whose boundaries are about 14 Å apart, and this is the lowest that ended soundly, or the simplest that ties with it. It was then set between two perfect crystals at r²SCAN's lattice, which were held at the offset of that bicrystal's grains, and r²SCAN relaxed the 26 Å between them again, in a slab with about 7 Å or more of each.", "tests": "On 15 ordered grain boundaries in 11 conductors, 25 Å of each crystal in the slab changed the resistance by at most 0.5%. Relaxing a region about 10 Å thicker around each of those boundaries changed its resistance by at most 2%. As a second code, SIESTA with TBtrans repeated 200 of our smaller ordered boundaries in PBEsol, on the same structures and by the same formula. Of those, 95 had a guest, and 183 were drawn at random. It gave no result on 2 more. Our DFT code's whole resistance differed from SIESTA's by a median 1.3%, and by at most 20%.", "lab_check": "This method missed its lab check. As a share of what measured polycrystals show for each boundary crossed, which is itself uncertain by up to twofold, the median resistance of clean coincidence boundaries was about 90% in Al, 20% in Cu and 20% in Ni. Against less certain measurements it was about 50% in Au and 80% in Mo. Aluminium's coherent twin resisted 9 times as much as in its one measurement, in each of two programs. Earlier studies by this method missed too, as real boundaries in bulk metals resisted more than the calculated ones.", "results": {"r²SCAN": {"specific_resistance_fOhm_m2": 0.265, "conductance_per_fOhm_m2": 1.006, "perfect_crystal's_ballistic_conductance_per_fOhm_m2": 1.37, "percent_of_channels_reflected": 26.7, "program's_estimate_of_the_k_sum's_error_in_the_conductance_percent": 0.6}, "PBEsol": {"specific_resistance_fOhm_m2": 0.243, "conductance_per_fOhm_m2": 1.075, "perfect_crystal's_ballistic_conductance_per_fOhm_m2": 1.45, "percent_of_channels_reflected": 26.1, "program's_estimate_of_the_k_sum's_error_in_the_conductance_percent": 0.6}, "LAK": {"specific_resistance_fOhm_m2": 0.268, "conductance_per_fOhm_m2": 0.987, "perfect_crystal's_ballistic_conductance_per_fOhm_m2": 1.34, "percent_of_channels_reflected": 26.5, "program's_estimate_of_the_k_sum's_error_in_the_conductance_percent": 0.6}}, "range_across_methods_as_percent_of_their_mean": 9.9, "resistivity_that_one_such_boundary_across_a_line_every_10_nm_would_add_uOhm_cm": {"r²SCAN": 2.65, "PBEsol": 2.43, "LAK": 2.68}, "copper_calculated_likewise": {"boundary": "Σ43 (761)[-111] symmetric tilt boundary", "specific_resistance_fOhm_m2": {"r²SCAN": 0.0782, "PBEsol": 0.0777, "LAK": 0.0796}, "this_boundary's_over_that": {"r²SCAN": 3.4, "PBEsol": 3.1, "LAK": 3.4}}, "the_boundary": {"about": "In r²SCAN, for the clean boundary in the periodic bicrystal. A bond joins atoms within 3.41 Å. An atom is disturbed if its neighbours lie, as a root mean square, over a tenth of the shortest bond from their places in either grain.", "lattice_constants_A": [3.995, 3.995, 3.995], "energy_J_m2": 0.514, "excess_volume_A3_per_A2": 0.32, "repeat's_area_A2": 74.0, "the_boundary's_plane_is": "a mirror", "disturbed_atoms_per_nm2": 25.7, "net_bonds_missing_per_nm2": 13.5, "shortest_distances_A": {"bicrystal": {"Al–Al": 2.58}, "bulk": {"Al–Al": 2.82}}}, "its_electrons": {"method": "r²SCAN", "percent_reflected_at_0.15_eV_below_the_Fermi_level_at_it_and_0.15_eV_above": [25, 27, 27]}, "structure": {"repeat_in_the_plane_A": [[6.9189, 0.0, 0.0], [2.3063, 10.6939, 0.0]], "lower_crystal": {"fills_the_heights_below_A": 1.128, "vectors_A": [[-6.9189, 0.0, 0.0], [-2.3063, -10.6939, 0.0], [-2.3063, 1.6165, 0.2154]], "atoms_A": [["Al", 6.919, 9.886, 7.051]]}, "atoms_between_A": [["Al", 2.304, 9.007, 1.247], ["Al", 6.916, 10.623, 1.465], ["Al", 2.303, 1.547, 1.683], ["Al", 6.914, 3.162, 1.894], ["Al", 4.615, 4.784, 2.11], ["Al", 2.311, 6.397, 2.332], ["Al", 6.917, 8.012, 2.551], ["Al", 4.61, 9.625, 2.766], ["Al", 6.918, 0.543, 2.972], ["Al", 4.611, 2.164, 3.182], ["Al", 2.307, 3.784, 3.394], ["Al", 6.927, 5.403, 3.612], ["Al", 4.618, 7.02, 3.844], ["Al", 2.307, 8.632, 4.062], ["Al", 6.918, 10.244, 4.272], ["Al", 2.303, 1.167, 4.476], ["Al", 6.918, 2.785, 4.673], ["Al", 4.616, 4.411, 4.893], ["Al", 2.315, 6.026, 5.139], ["Al", 6.921, 7.639, 5.362], ["Al", 4.609, 9.248, 5.577], ["Al", 6.914, 0.166, 5.776], ["Al", 4.605, 1.788, 5.972], ["Al", 2.301, 3.415, 6.177], ["Al", 6.926, 5.039, 6.397], ["Al", 4.619, 6.647, 6.668], ["Al", 2.304, 8.245, 6.889], ["Al", 6.91, 9.862, 7.088], ["Al", 2.294, 0.784, 7.279], ["Al", 6.904, 2.407, 7.456], ["Al", 4.607, 4.045, 7.669], ["Al", 2.327, 5.666, 7.988], ["Al", 6.925, 7.273, 8.206], ["Al", 4.606, 8.866, 8.415], ["Al", 2.292, 10.467, 8.59], ["Al", 4.589, 1.406, 8.757], ["Al", 2.282, 3.047, 8.934], ["Al", 6.924, 4.683, 9.134], ["Al", 4.637, 6.304, 9.543], ["Al", 2.314, 7.886, 9.752], ["Al", 6.906, 9.485, 9.932], ["Al", 2.282, 0.405, 10.083], ["Al", 6.886, 2.024, 10.203], ["Al", 4.58, 3.687, 10.378], ["Al", 2.364, 5.346, 10.888], ["Al", 6.955, 6.949, 11.106], ["Al", 4.607, 8.52, 11.303], ["Al", 2.285, 10.1, 11.438], ["Al", 4.586, 1.047, 11.535], ["Al", 2.259, 2.695, 11.644], ["Al", 6.884, 4.321, 11.762], ["Al", 4.715, 6.036, 12.54], ["Al", 2.318, 7.549, 12.725], ["Al", 6.905, 9.174, 12.839], ["Al", 2.287, 0.097, 12.906], ["Al", 6.888, 1.729, 12.944], ["Al", 4.536, 3.39, 13.017], ["Al", 6.994, 6.782, 14.312], ["Al", 2.294, 9.915, 14.318], ["Al", 4.597, 0.87, 14.319], ["Al", 4.6, 8.275, 14.314], ["Al", 2.619, 5.232, 14.319], ["Al", 2.263, 2.511, 14.32], ["Al", 6.911, 4.121, 14.32], ["Al", 4.537, 3.388, 15.622], ["Al", 6.889, 1.727, 15.693], ["Al", 2.287, 0.095, 15.73], ["Al", 6.906, 9.171, 15.797], ["Al", 2.32, 7.549, 15.908], ["Al", 4.723, 6.038, 16.087], ["Al", 6.888, 4.319, 16.877], ["Al", 2.262, 2.693, 16.995], ["Al", 4.589, 1.044, 17.104], ["Al", 2.287, 10.099, 17.2], ["Al", 4.609, 8.518, 17.333], ["Al", 6.959, 6.947, 17.533], ["Al", 2.371, 5.346, 17.74], ["Al", 4.583, 3.685, 18.26], ["Al", 6.888, 2.023, 18.433], ["Al", 2.286, 0.403, 18.552], ["Al", 6.909, 9.485, 18.707], ["Al", 2.318, 7.885, 18.884], ["Al", 4.641, 6.304, 19.094], ["Al", 6.929, 4.685, 19.504], ["Al", 2.284, 3.048, 19.702], ["Al", 4.593, 1.406, 19.88], ["Al", 2.295, 10.467, 20.046], ["Al", 4.611, 8.866, 20.223], ["Al", 6.929, 7.275, 20.432], ["Al", 2.33, 5.667, 20.65], ["Al", 4.611, 4.044, 20.969], ["Al", 6.905, 2.405, 21.18], ["Al", 2.295, 0.785, 21.357], ["Al", 6.915, 9.862, 21.548], ["Al", 2.308, 8.246, 21.747], ["Al", 4.622, 6.647, 21.966], ["Al", 6.93, 5.039, 22.241], ["Al", 2.302, 3.415, 22.46], ["Al", 4.607, 1.787, 22.666], ["Al", 6.917, 0.165, 22.861], ["Al", 4.612, 9.248, 23.06], ["Al", 6.925, 7.64, 23.269], ["Al", 2.318, 6.027, 23.497], ["Al", 4.617, 4.412, 23.742], ["Al", 6.919, 2.786, 23.962], ["Al", 2.305, 1.168, 24.162], ["Al", 6.92, 10.245, 24.369], ["Al", 2.31, 8.63, 24.574], ["Al", 4.62, 7.022, 24.792], ["Al", 6.928, 5.406, 25.023], ["Al", 2.311, 3.784, 25.243], ["Al", 4.612, 2.164, 25.454], ["Al", 6.921, 0.547, 25.662], ["Al", 4.613, 9.624, 25.875], ["Al", 6.919, 8.013, 26.085], ["Al", 2.312, 6.397, 26.302], ["Al", 4.616, 4.784, 26.529], ["Al", 6.919, 3.166, 26.742], ["Al", 2.302, 1.546, 26.952], ["Al", 6.919, 10.626, 27.166], ["Al", 2.304, 9.009, 27.384]], "upper_crystal": {"fills_the_heights_above_A": 27.507, "vectors_A": [[6.9189, 0.0, 0.0], [2.3063, 10.6939, 0.0], [2.3063, -1.6165, 0.2154]], "atoms_A": [["Al", 2.306, 0.808, 21.368]]}}, "run_times": ["r²SCAN relaxation between two leads, in our DFT code (186 atoms): 79 s on 32 vCPUs (Intel Xeon).", "r²SCAN transmission in our DFT code (261 atoms): 4,468 s on 32 vCPUs (Intel Xeon).", "PBEsol transmission in our DFT code (261 atoms): 2,636 s on 32 vCPUs (AMD EPYC).", "LAK transmission in our DFT code (261 atoms): 4,737 s on 32 vCPUs (AMD EPYC)."]}